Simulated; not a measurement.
{"formula": "ScNiPt6", "space_group": "P4/mmm", "property": "orbital make-up of the electronic states", "method": {"name": "r²SCAN, with Löwdin's projections of the states", "program": "our DFT code", "known_error": "In our tests on 61 crystals, our DFT code and VASP agreed within 0.05 eV on a centre and 1 point on a share nine times in ten, but another choice of orbitals often changes a share by 10 to 60% of itself, and typically moves a centre by 0.1 eV, or by 0.3 for an early metal's d and 0.7 for a metal's p."}, "notes": ["Our DFT code projects the states on free atoms' orbitals, made orthogonal by Löwdin's method, and our own script averages over energy, so counts and shares are approximate.", "A shell's centre is the mean energy of the middle 80% of its filled states, over all its element's atoms, and its marks are the means around their 10% and 90% points. Its count includes its share of the bonds, so a formally empty shell has one too.", "Energies are from the Fermi level, and states are counted down to −12 eV, or −17 for Sc 3d. A shell may have gaps between its marks, so its centre is a mean and needn't be a level. Weight in a distant band can pull a mark far out, and the centre too.", "Densities of states are of both spins, and are converged to about 5%, except beside narrow peaks and in dips. Those at the Fermi level are averaged over about 0.1 eV, so beside a steep edge they take in its tail.", "The rest of the states lies in shells that aren't named, such as most elements' outer s, or in no orbital, as between the atoms. Most metals' empty p shells aren't projected on, so their neighbours' counts and shares take in part of that weight.", "The d shell of Sc is wide enough to take in part of the neighbours' states, so its weight in the filled states and at the Fermi level can be too high.", "These states are calculated without spin–orbit coupling, which would split Pt 5d.", "The remaining notes are on the crystal's structure and ground state.", "r²SCAN can give a metal moments that are too large, or that the real one lacks, and can choose the wrong order."], "values": {"filled_shells": {"Sc 3d": {"electrons_per_atom": 1.9, "centre_eV": -3.14, "lower_mark_eV": -6.0, "upper_mark_eV": -0.6}, "Ni 3d": {"electrons_per_atom": 8.6, "centre_eV": -2.41, "lower_mark_eV": -4.6, "upper_mark_eV": -0.7}, "Pt 5d": {"electrons_per_atom": 8.9, "centre_eV": -3.47, "lower_mark_eV": -5.8, "upper_mark_eV": -1.0}}, "states_at_the_fermi_level_per_eV_per_atom": 0.94, "mean_states_per_eV_per_atom_in_ranges_from_the_fermi_level": {"−1.5 to 0 eV": 1.05, "−0.3 to 0 eV": 0.84, "0 to 0.3 eV": 0.81, "0 to 1.5 eV": 0.42}, "shares_at_the_fermi_level_percent": {"Pt 5d": 71, "Ni 3d": 14, "Sc 3d": 4, "the rest": 11}, "states_at_the_fermi_level_per_eV_per_atom_of_its_element": {"Sc 3d": 0.3, "Ni 3d": 1.06, "Pt 5d": 0.88}}, "structure": {"cell": {"a": 3.913, "c": 7.879}, "sites": [["Sc", "1a", 0, 0, 0], ["Ni", "1b", 0, 0, 0.5], ["Pt", "1c", 0.5, 0.5, 0], ["Pt", "1d", 0.5, 0.5, 0.5], ["Pt", "4i", 0, 0.5, 0.2562]], "relaxed_in": "r²SCAN", "starting_structure": "a calculated one from the Alexandria database"}, "ground_state": {"method": "r²SCAN", "program": "our DFT code", "energy_above_hull_meV_per_atom": 21, "magnetic_order": "antiferromagnetic"}, "notes_on_the_results": {"notes": ["Within 1.5 eV of the Fermi level the density of states, per eV and atom and averaged over about 0.1 eV, is highest (1.40) at −0.90 eV. Within 1.5 eV of the Fermi level it is lowest (0.11) at the upper end of that range."]}, "run_times": {"this_property": ["Our DFT code, r²SCAN single point with density of states (16 atoms, 225 k-points, 1,700-point k-mesh for the density of states, spin-polarised): 83 s on 16 vCPUs (AMD EPYC)."]}}